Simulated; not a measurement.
{"material": "amorphous As₃₅Si₁₄Te₅₁", "family": "selector and phase-change alloys", "design": {"base": "Te", "second": "As", "second_percent": 35, "third": "Si", "third_percent": 14, "fourth": null, "fourth_percent": 0}, "nominal_atomic_percent": {"As": 35.0, "Si": 14.0, "Te": 51.0}, "method": "A learned potential (a NEP) cooled 6 melts of about 100 atoms (starting temperature 1200 K) at 0.7 K/ps, under 0.3 GPa, and another, PET-MAD, annealed them. r²SCAN+rVV10 then relaxed each glass's atoms and volume at 0 K. The melts were cooled under a load, which was chosen to bring six trial glasses near their measured densities. So fast a quench leaves more disorder than a real glass has, and the composition may really crystallise or unmix. The cells were relaxed in r²SCAN+rVV10 at one k-point, without spin, first by VASP and then more tightly by our DFT code, which moved a cell's atoms by up to 1.21 Å. The density, the neighbours, the spectrum and HSE06's levels are our DFT code's, of the cells as it left them. The moduli, the formation energy and any dielectric constant are VASP's, of the cells as VASP had left them. A cell counts as relaxed if no force is over 0.15 eV/Å. A learned potential proposes how the ions follow a strain or a field, and directions in which it slides are pinned. That can leave one cell's modulus a fifth too high. The moduli are Voigt's averages, an upper bound. Neighbours are counted within 0.4 Å of the sum of their covalent radii but not across four-membered rings, and their means are over the atoms. The mean bond length averages each kind of bond's median. The formation energy is from the elements' crystals and molecules, whose runs had their own cutoff and k-meshes, with no correction. The electrons' responses are plain r²SCAN's. The spectrum is our DFT code's, of independent electrons on a 2×2×2 mesh, with the empty bands raised by HSE06's shift. Tauc's line is fitted where α is 100,000 to 400,000 per cm. The index is at 1550 nm, from that spectrum alone. The index leaves out the defects' absorption, below the Tauc gap or under 0.25 eV in r²SCAN. From that cut up to the foot of the range of Tauc's fit, or to 0.2 eV above the cut if that is higher, ε₂ is capped by a curve of Tauc's form, (1 − cut/E)², which is scaled to meet the spectrum there, so that ε₂ falls to zero with no step. That shape is a choice. The index's standard error holds the cut and the cap still. A nearly gapless cell's index can be a fifth from the others'. The gap between a cell's HSE06 levels is left out where its gap at Γ in r²SCAN+rVV10 is under 0.25 eV, as such a cell may have a lower state with spin. In plain r²SCAN the mean gap of the cells whose HSE06 gaps are given is 0.70 eV at Γ, but 0.54 eV on the spectrum's mesh, so a gap at Γ can overstate a cell's band gap.", "check_against_measurements": {"summary": "Against measurements on chalcogenide films and glasses, this method's mean error, and its root-mean-square error in a change, were: density 3% low and 4% (32 cases, and 1 with no value); Young's modulus 14% low and 20% (32 cases); index 7% high and 11% (18 cases); dielectric constant κ 4% high and 24% (8 cases, and 2 with no value); Tauc gap 22% low and 29% (27 cases). Over amorphous materials of all sorts, they were 1% high and 2% for 50 bond lengths, and 1% high and 13% for 53 coordination numbers. Between like materials the Tauc gap did no better than predicting no change. There were too few cases to judge dielectric constant κ. No formation energy or thermal conductivity was compared. The check didn't have the cap on the spectrum, or our DFT code's relaxation, spectra and levels, so the errors with those are untested.", "properties": {"density": {"bar": "met", "least_change_taken_as_resolved": "10%"}, "Young's modulus": {"bar": "missed, with an error in a change of 20%, against a bar of 13% and 44% for predicting no change", "least_change_taken_as_resolved": "22%"}, "refractive index": {"bar": "missed, with an error in a change of 11%, against a bar of 3.5% and 22% for predicting no change", "least_change_taken_as_resolved": "13%"}, "mean bond length": {"bar": "missed, with an error in a change of 2.7% among films, against a bar of 2% and 22% for predicting no change", "least_change_taken_as_resolved": "4%"}, "mean coordination number": {"bar": "missed, with an error in a change of 13% (15% among films), against a bar of 10% and 69% for predicting no change", "least_change_taken_as_resolved": "17%"}}, "failed": {"Tauc gap, between like materials": "an error in a change of 29%, against a bar of 9% and 24% for predicting no change"}}, "density_g_per_cm3": {"mean": 4.85, "standard_error": 0.034, "cells": 6}, "youngs_modulus_gpa": null, "refractive_index": {"mean": 3.518, "standard_error": 0.077, "cells": 6}, "tauc_gap_ev": {"mean": 0.938, "standard_error": 0.054, "cells": 6}, "mean_coordination": {"mean": 2.653, "standard_error": 0.014, "cells": 6}, "mean_bond_length_angstrom": {"mean": 2.564, "standard_error": 0.004, "cells": 6}, "formation_energy_ev_per_atom": {"mean": 0.072, "standard_error": 0.003, "cells": 6}, "reuss_lower_bound_on_youngs_modulus_gpa": null, "neighbours": {"As": {"As": {"number": 1.21, "median_distance_angstrom": 2.491}, "Si": {"number": 0.624, "median_distance_angstrom": 2.396}, "Te": {"number": 1.181, "median_distance_angstrom": 2.637}}, "Si": {"As": {"number": 1.56, "median_distance_angstrom": 2.396}, "Si": {"number": 0.071, "median_distance_angstrom": 2.345}, "Te": {"number": 2.369, "median_distance_angstrom": 2.534}}, "Te": {"As": {"number": 0.81, "median_distance_angstrom": 2.637}, "Si": {"number": 0.65, "median_distance_angstrom": 2.534}, "Te": {"number": 0.575, "median_distance_angstrom": 2.793}}}, "spectrum": {"note": "Near and below the gap it includes the defect states that so fast a quench leaves. There one cell's transition can dominate, and so coarse a mesh can exaggerate it. Points that those lowest transitions dominate are left out.", "photon_energy_ev": [0.9, 1.4, 1.9, 2.4, 2.9, 3.4, 3.9], "epsilon_2": [1.035, 3.422, 7.995, 10.85, 12.042, 11.974, 11.432]}, "each_cells_hse06_gap_between_levels_at_gamma_ev": [0.983, 1.264, 1.1, null, 0.574, 1.147], "hse06_shift_of_the_spectrum_ev": 0.357, "each_cells_refractive_index": [3.765, 3.312, 3.398, 3.367, 3.704, 3.539], "notes_on_the_results": {"why_null": "Values of youngs_modulus_gpa and reuss_lower_bound_on_youngs_modulus_gpa that aren't known to be sound are left out.", "remarks": ["Cell 1 gave no response to a field. The electrons didn't reach self-consistency.", "Cell 3 gave no response to a field. The electrons didn't reach self-consistency.", "Cell 4 gave no response to a field. As VASP had left it, its gap in r²SCAN is under 0.25 eV, which is too narrow for a finite field.", "HSE06's highest filled and lowest empty levels at Γ may be a defect's.", "HSE06's shift is how much further apart it puts the six levels on each side of the gap, on average, than r²SCAN does.", "Tauc's line is fitted to the cells' mean r²SCAN spectrum of independent electrons, raised by HSE06's shift, where α is 100,000 to 400,000 cm⁻¹.", "The cells that have a spectrum have a mean density of 4.850 g/cm³.", "The index depends on the place and the shape of its cut. With a linear ramp from 0.2 eV below the cut to 0.2 eV above it, in place of the cap, it would be 3.565."]}, "run_times": ["melt and quench on a learned NEP in LAMMPS, and an anneal on PET-MAD-S 1.6, 6 runs (98 to 102 atoms): 984 to 1,460 s each on 4 vCPUs (AMD EPYC).", "r²SCAN+rVV10 relaxation in our DFT code, 6 runs (98 to 102 atoms): 81 to 196 s each on 8 vCPUs (AMD EPYC).", "r²SCAN optical spectrum and HSE06 levels in our DFT code, 6 runs (98 to 102 atoms): 105 to 157 s each on 16 vCPUs (AMD EPYC)."]}